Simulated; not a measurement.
{"formula": "CuMo6O20(C8H8N3)2·2H2O", "space_group": "P-1", "property": "a calculation that gave no result", "of": {"calculation": "magnetocrystalline anisotropy", "settings": {"functional": "r2SCAN", "self-consistent": false}}, "method": {"name": "magnetocrystalline anisotropy, for the crystal as relaxed in r²SCAN+rVV10", "program": "dft"}, "notes": ["The remaining notes are on the crystal's structure and ground state.", "r²SCAN binds monovalent Cu in oxides too weakly against divalent Cu and the metal, by about 0.1 eV for each Cu atom in our test against measurement. So it makes Cu₂O unstable against CuO and Cu, though the real one is stable.", "Without a U, the gap in r²SCAN+rVV10 of a compound with moments on an open d shell can be several times too narrow.", "r²SCAN+rVV10 can choose the wrong magnetic order, or give one to a crystal that really has none."], "caution": "The crystal's structure or ground state is in some doubt; see the notes after the results.", "structure": {"cell": {"a": 7.606, "b": 9.802, "c": 10.322, "alpha": 106.11, "beta": 92.3, "gamma": 98.62}, "sites": [["Cu", "1a", 0, 0, 0], ["Mo", "2i", 0.0072, 0.8996, 0.6148], ["Mo", "2i", 0.3031, 0.1963, 0.6412], ["Mo", "2i", 0.491, 0.077, 0.359], ["C", "2i", 0.1542, 0.7247, 0.8856], ["C", "2i", 0.1705, 0.6103, 0.2955], ["C", "2i", 0.1841, 0.6463, 0.0657], ["C", "2i", 0.2133, 0.6156, 0.9289], ["C", "2i", 0.2186, 0.5393, 0.3855], ["C", "2i", 0.2254, 0.5726, 0.1642], ["C", "2i", 0.3254, 0.461, 0.128], ["C", "2i", 0.373, 0.3959, 0.2229], ["O", "2i", 0.0008, 0.7203, 0.5918], ["O", "2i", 0.0208, 0.0314, 0.2145], ["O", "2i", 0.0471, 0.128, 0.593], ["O", "2i", 0.2542, 0.9568, 0.6191], ["O", "2i", 0.2607, 0.0922, 0.4146], ["O", "2i", 0.2545, 0.1059, 0.0134], ["O", "2i", 0.3096, 0.235, 0.8154], ["O", "2i", 0.3329, 0.3599, 0.6076], ["O", "2i", 0.4264, 0.7451, 0.6201], ["O", "2i", 0.449, 1.0042, 0.187], ["O", "2i", 0.4817, 0.8737, 0.4028], ["N", "2i", 0.0921, 0.8163, 0.9882], ["N", "2i", 0.1091, 0.7668, 0.0957], ["N", "2i", 0.3198, 0.4367, 0.348], ["H", "2i", 0.0778, 0.8281, 0.1859], ["H", "2i", 0.0917, 0.6948, 0.3296], ["H", "2i", 0.1516, 0.7398, 0.7861], ["H", "2i", 0.1803, 0.5627, 0.4878], ["H", "2i", 0.2662, 0.5249, 0.8681], ["H", "2i", 0.2925, 0.1348, 0.9336], ["H", "2i", 0.3567, 0.3882, 0.4186], ["H", "2i", 0.3657, 0.4236, 0.0265], ["H", "2i", 0.3429, 0.0577, 0.0454], ["H", "2i", 0.4538, 0.3122, 0.2038]], "relaxed_in": "r²SCAN+rVV10", "starting_structure": "a measured one from the Crystallography Open Database"}, "ground_state": {"method": "r²SCAN+rVV10", "program": "dft", "energy_above_hull_meV_per_atom": 165, "magnetic_order": "ferromagnetic", "kind_of_order_is_decided_in_this_method": false}, "notes_on_the_results": {"notes": ["The anisotropy is not settled, since second variation couldn't be solved, and self-consistent runs alone aren't made for an order of so low a symmetry. The finest k-mesh has 18 points, with a smearing of 0.05 eV.", "The remaining notes are on the crystal's structure and ground state.", "The magnetic order is undecided, since the lowest states are too close to rank with confidence. The spins lie 7.6 Å or more apart and hardly couple, so they would be paramagnetic at all but the lowest temperatures."]}, "run_times": {"this_calculation": ["r²SCAN single point with force-theorem magnetic anisotropy, stopped by an error (71 atoms, 18 k-points, spin-polarised): 4.0 min on 16 vCPUs (Intel Xeon).", "r²SCAN single point (71 atoms, 18 k-points, spin-polarised): 41 s on 16 vCPUs (AMD EPYC).", "pymatgen, Ewald sums of magnetic dipoles: 1 s on 4 vCPUs (Intel Xeon).", "Together these used 74 vCPU-minutes."]}}